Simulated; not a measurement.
{"formula": "ScSI", "space_group": "Pmmn", "property": "relaxed structure and ground state", "method": {"name": "LDA", "program": "dft", "in_general": "The crystal is relaxed with density functional theory in a plane-wave PAW code, using LDA, the local density approximation, with spin. DFT starts from a learned potential's guess (PET-MAD or PET-OMat) where that lies near the starting structure, and from the starting structure too where the guess goes far. A few collinear magnetic orders are tried wherever a moment survives, and the relaxation keeps the starting symmetry unless such an order lowers it. All this is at 0 K, for perfectly ordered crystals, without zero-point energy, spin–orbit coupling, a Hubbard U or long-range dispersion forces.", "caveats": ["Spin–orbit coupling, which is left out, may narrow this gap. In our tests on 207 iodides, pooled over methods from PBE and r²SCAN to hybrids and G₀W₀, it took 0.2 eV off the gap in the median, and up to 0.5.", "Its PAW files were made for PBE, and in tests two programs' LDA formation energies typically differed by 0.01 eV per atom, and by 0.02 in oxides."]}, "values": {"volume_Å3_per_atom": 27.37, "density_g_per_cm3": 4.12, "formation_energy_eV_per_atom": -1.7, "band_gap_eV": 1.33, "least_direct_gap_eV": 1.45, "magnetic_order": "none"}, "structure": {"origin_choice": 2, "cell": {"a": 3.81, "b": 4.995, "c": 8.63}, "sites": [["Sc", "2a", 0.25, 0.25, 0.1116], ["S", "2b", 0.25, 0.75, 0.082], ["I", "2b", 0.25, 0.75, 0.6458]], "relaxed_in": "LDA", "starting_structure": "a calculated one, made by putting other elements into a structure from the Materials Project or the Crystallography Open Database and relaxing it with the learned potential PET-OMat", "before_relaxation": {"space_group": "Pmmn", "origin_choice": 2, "cell": {"a": 3.927, "b": 5.105, "c": 10.147}, "sites": [["Sc", "2a", 0.25, 0.25, 0.0992], ["S", "2b", 0.25, 0.75, 0.0671], ["I", "2b", 0.25, 0.75, 0.6909]]}}, "notes_on_the_results": {"notes": ["Relaxed ScSI: space group Pmmn, 6 atoms in the primitive cell, 27.37 Å³ per atom, 4.12 g/cm³", "Neighbours: Sc has 4 S (2 at 2.51 and 2 at 2.53 Å) and 2 I at 2.83 Å [ScS₄I₂ octahedron, angles 85 to 98°]. S has 4 Sc (2 at 2.51 and 2 at 2.53 Å). I has 2 Sc at 2.83 Å (85° apart). The shortest Sc–Sc distance is 3.68 Å.", "The strongest bonds, judged by their lengths, form layers, and the shortest contact between those is I–I at 4.02 Å.", "DFT ends in this structure both from the starting structure and from a learned potential's guess.", "Formation energy: −1.700 eV per atom, from hcp Sc (space group P6_3/mmc), orthorhombic S₈ (space group Fddd) and solid I₂ (space group Cmce).", "Magnetism: no moments survive from a start with parallel spins.", "Band gap (LDA): 1.33 eV, indirect, from Γ to the zone-boundary point k = (0.5, 0, 0). The least direct gap is 1.45 eV, at Γ. Spin–orbit coupling, which is left out, may narrow this gap. In our tests on 207 iodides, pooled over methods from PBE and r²SCAN to hybrids and G₀W₀, it took 0.2 eV off the gap in the median, and up to 0.5. Here k is in the reciprocal axes of the conventional cell."]}, "run_times": {"this_calculation": ["LDA single point, 2 runs (6 atoms, spin-polarised): 4 s (60 k-points) and 9 s (48 k-points) on 4 vCPUs.", "LDA relaxation, 5 runs (6 atoms): from 4 s (60 k-points, 2 steps) to 10 s (36 k-points, 7 steps) on 4 vCPUs, summing to 33 s.", "LDA single point with band energies, 3 runs (6 atoms, 60 k-points): from 3 s (bands at 14 k-points) to 6 s (bands at 91 k-points) on 4 vCPUs (AMD EPYC), summing to 13 s.", "Together these used 3.9 vCPU-minutes."]}}